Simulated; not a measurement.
{"formula": "ZrS2", "space_group": "R-3m", "property": "point defect", "of": {"defect": "Hf on Zr's site"}, "method": {"name": "r²SCAN+rVV10 supercell at one k-point, searched from several starting structures in PBEsol, corrected for its size, and set against HSE06's band edges", "program": "VASP 6.6.1, with our DFT code for the band edges and the permittivity, and pydefect 0.10.1 for the correction"}, "notes": ["Charges from +2 to −2 were calculated, in a supercell of 48 atoms whose images lie 9.7 Å apart. There, at one mean-value k-point, away from Γ, VASP relaxed 16 defect structures with PBEsol, and then, with r²SCAN+rVV10, the best at each charge that the defect held. A relaxation stops, often at its first step in the second functional, once it is predicted to gain under 4 meV more in the first or 8 meV in the second, and that gain is counted. One that runs out of steps may have up to 50 meV left. The size correction (after Kumagai and Oba) uses a static permittivity of 6 to 43 by axis.", "Where Hf has a partly filled d or f shell, its levels are less sure, since r²SCAN misplaces such a shell.", "An electron that might trap itself beside it wasn't sought. Only the nearest neighbours are listed, so longer bonds may be left out.", "The remaining notes are on the crystal's structure and ground state.", "The gap in r²SCAN+rVV10 is typically 20 to 30% too narrow, by our tests."], "values": {"host_band_gap_eV": 1.63, "stable_charges": [0], "transition_levels": [], "formation_energy_with_fermi_level_at_valence_band_top_eV": {"+2": 0.87, "0": 0.0}, "formation_energy_with_fermi_level_in_mid_gap_eV": 0.0, "growth_for_these_energies": {"favours_the_defect": "most", "chemical_potentials_from_elements_at_0_K_eV": {"Hf": -2.9, "Zr": -2.84}, "in_equilibrium_with": ["solid HfZr₂S₆ from Alexandria"]}}, "structure": {"cell": {"a": 3.676, "c": 35.553}, "sites": [["Zr", "6c", 0, 0, 0.0824], ["S", "6c", 0, 0, 0.2104], ["S", "6c", 0, 0, 0.3752]], "relaxed_in": "r²SCAN+rVV10", "starting_structure": "a calculated one from the Alexandria database"}, "ground_state": {"method": "r²SCAN+rVV10", "program": "our DFT code", "energy_above_hull_meV_per_atom": 0, "magnetic_order": "none"}, "notes_on_the_results": {"notes": ["Aligned by the mean electrostatic potential, HSE06's valence-band top lies 0.31 eV below r²SCAN+rVV10's, and its conduction-band bottom 0.19 eV above r²SCAN+rVV10's, whose gap is 1.13 eV with the supercell's settings. Unless it is said below, a deep level stays put while those edges move, so its depth changes by that edge's shift.", "The defect is neutral at every Fermi level, with no level in the gap. No positive state was found to be stable in the gap (though the crossing (+2/0) lies only 0.44 eV inside the valence band).", "At a charge of 0, it has 6 S at 2.55 Å, where Zr had 6 S at 2.57 Å."], "on_the_method": {"known_error": "This sort of defect wasn't checked systematically, but donors' levels deeper than 0.1 eV were 0.4 eV from measured ones on average, and anion vacancies' 0.6 eV; formation energies were 0.5 eV off for Schottky and Frenkel pairs, nearly all in halides, and a like calculation of neutral oxygen vacancies was 0.8 eV off."}}, "run_times": {"this_property": ["Our DFT code, r²SCAN single point, 2 runs (6 atoms): 6 s (100 k-points) and 7 s (338 k-points) on 4 vCPUs (AMD EPYC).", "Our DFT code, r²SCAN single point with band energies, 3 runs (6 atoms, 100 k-points): from 5 s (bands at 8 k-points) to 9 s (bands at 61 k-points) on 4 vCPUs (AMD EPYC), summing to 20 s.", "Our DFT code, HSE06 single point with band energies, 2 runs (6 atoms, 121 k-points): 61 s (bands at 1 k-point) and 64 s (bands at 2 k-points) on 16 vCPUs (Intel Xeon).", "Our DFT code, r²SCAN single point with band energies (6 atoms, 128 k-points, bands at 4 k-points): 9 s on 4 vCPUs (Intel Xeon).", "Our DFT code, r²SCAN DFPT Γ-point phonons, permittivity and Born charges with their ground state (6 atoms, 121 k-points, 392-point k-mesh for the density and further k-points of its own for the field's response): 33 s on 16 vCPUs (Intel Xeon).", "pydefect, finite-size charge corrections, 15 runs: 2 to 4 s each on 4 vCPUs (Intel Xeon), summing to 38 s.", "Its runs, timed or not, include those on the perfect crystal, and any on an element, but not those behind its hull of competing phases."]}}